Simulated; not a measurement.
{"formula": "C7H13ClN2O", "space_group": "P-1", "property": "spin–orbit splittings at the band edges", "method": {"name": "r²SCAN with spin–orbit coupling", "program": "dft", "known_error": "In our tests on 11 semiconductors with no atom heavier than tellurium, r²SCAN's split-off energies were typically 5% under the measured ones (in Carrier and Wei, arXiv:cond-mat/0403409), while its gaps are usually too narrow, and its spin splittings have had only one test against measurement (Sakano et al., arXiv:1205.3005)."}, "notes": ["The bands, and so the gap, were made self-consistent with spin–orbit coupling, with no atom moved.", "The crystal has an inversion, which with time reversal keeps every level twofold, so no band's spins are split.", "Coordinates of k are in the reciprocal axes of the conventional cell.", "The remaining notes are on the crystal's structure and ground state.", "In a crystal of molecules, the gap in r²SCAN+rVV10 was typically 35 to 45% narrower than by G₀W₀ in our tests."], "structure": {"cell": {"a": 6.61, "b": 6.881, "c": 9.798, "alpha": 89.18, "beta": 87.59, "gamma": 73.1}, "sites": [["C", "2i", 0.0409, 0.142, 0.3334], ["C", "2i", 0.1126, 0.2414, 0.0942], ["C", "2i", 0.0871, 0.748, 0.9354], ["C", "2i", 0.1518, 0.7171, 0.0748], ["C", "2i", 0.1928, 0.2065, 0.2349], ["C", "2i", 0.2478, 0.767, 0.8274], ["C", "2i", 0.3322, 0.7513, 0.5793], ["H", "2i", 0.0436, -0.0156, 0.3177], ["H", "2i", 0.0746, 0.1641, 0.4391], ["H", "2i", 0.0364, 0.6978, 0.1529], ["H", "2i", 0.1795, 0.5764, 0.6864], ["H", "2i", 0.2217, 0.2611, 0.0126], ["H", "2i", 0.2225, 0.3455, 0.2719], ["H", "2i", 0.2768, 0.7141, 0.4827], ["H", "2i", 0.2703, 0.9186, 0.8254], ["H", "2i", 0.3454, 0.0886, 0.2338], ["H", "2i", 0.3407, 0.9069, 0.5784], ["H", "2i", 0.4002, 0.6554, 0.8438], ["H", "2i", 0.4861, 0.6456, 0.5992], ["H", "2i", 0.4998, 0.7034, 0.2652], ["O", "2i", 0.3614, 0.6829, 0.247], ["N", "2i", 0.1797, 0.729, 0.6897], ["N", "2i", 0.3383, 0.7161, 0.1069], ["Cl", "2i", 0.2289, 0.2781, 0.6539]], "relaxed_in": "r²SCAN+rVV10", "starting_structure": "a measured one from the Crystallography Open Database"}, "values": {"r²SCAN_gap_without_the_coupling_eV": 3.27, "r²SCAN_gap_with_the_coupling_eV": 3.27, "valence_top_at": "zone-boundary point k = (0.5, 0, 0.5)", "conduction_bottom_at": "zone-boundary point k = (0, 0.5, 0)", "valence_spin_splitting_meV": 0, "valence_spin_splitting_coefficient_α_eV_Å": 0, "conduction_spin_splitting_meV": 0, "conduction_spin_splitting_coefficient_α_eV_Å": 0}, "ground_state": {"method": "r²SCAN+rVV10", "program": "dft", "energy_above_hull_meV_per_atom": 234, "magnetic_order": "none"}, "notes_on_the_results": {"notes": ["Without the coupling, neither edge is a threefold level that lies clear of the other bands, so no split-off energy is given.", "The remaining notes are on the crystal's structure and ground state.", "Its volume ends 7% smaller than in the measured structure from which it began. The calculation leaves out thermal and zero-point expansion."]}, "run_times": {"this_property": ["r²SCAN single point, 2 runs (48 atoms): 6 s (24 k-points) and 13 s (100 k-points) on 16 vCPUs (AMD EPYC).", "r²SCAN single point with band energies, 2 runs (48 atoms, 24 k-points): 11 s (bands at 108 k-points) and 18 s (bands at 59 k-points) on 16 vCPUs (AMD EPYC).", "r²SCAN+SOC single point with band energies (48 atoms, 24 k-points, with a search for the band edges over many further k-points): 16 s on 16 vCPUs (AMD EPYC).", "Together these used 17 vCPU-minutes."]}}